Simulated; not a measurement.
{"formula": "AgInS2", "space_group": "I-42d", "property": "the gap in a hybrid that is tuned to an exact condition in this crystal", "method": {"name": "an optimally tuned hybrid, starting from the crystal as relaxed in r²SCAN", "program": "Our DFT code; Quantum ESPRESSO 7.5 and the patched development version 8.0dev_s227 for the tuning; Wannier90 4.0.3", "run_in": "an optimally tuned hybrid with spin–orbit coupling", "in_general": "It is a PBE-based variant of Wing et al.'s hybrid (arXiv:2012.03278). Exact exchange has a share 1/ε∞ at long range. At short range it is tuned until removing an electron from a valence Wannier function costs its level's depth. Elements beyond Ni bring spin–orbit coupling. On 16 simple solids' measured cells, ours missed measured gaps by 0.13 eV on average, 0.4 at worst, allowing for omitted zero-point motion. Quantum ESPRESSO gives the energies, Wannier90 the function, pydefect the images' term and our DFT code the bands. Our own scripts find the share and the function's level and spread, and take spin–orbit coupling and off-mesh edges from a simpler hybrid.", "caveats": ["With r²SCAN's permittivity in place of a hybrid's, this version's gaps lay 0.1 eV under the published method's on average in 16 solids, and 0.3 eV under at most."]}, "notes": ["The crystal as relaxed in r²SCAN was calculated, with no atom moved, in a hybrid based on PBE whose share of exact exchange changes smoothly with the distance between electrons, from one value to another, and is half-way at 1.3 Å. That distance, set by a range parameter of 0.2 per bohr, is held fixed. Quantum ESPRESSO and Wannier90 tuned the share, and our DFT code gave the bands."], "structure": {"cell": {"a": 5.897, "c": 11.328}, "sites": [["Ag", "4a", 0, 0, 0], ["In", "4b", 0, 0, 0.5], ["S", "8d", 0.2618, 0.25, 0.125]], "relaxed_in": "r²SCAN", "starting_structure": "a measured one from the Crystallography Open Database"}, "values": {"band_gap_by_the_optimally_tuned_hybrid_in_eV": 1.77, "excess_of_the_least_direct_gap_over_the_band_gap_by_the_optimally_tuned_hybrid_in_eV": 0, "tuned_share_of_exact_exchange_at_short_range_in_%": 27, "spread_of_the_Wannier_function_that_it's_tuned_on_in_Å²": 2.21}, "notes_on_the_results": {"notes": ["At long range the share is 15.1%, the inverse of the electronic permittivity, which by perturbation theory in r²SCAN is 6.61, the mean of the principal values 6.59, 6.62 and 6.62.", "The share at short range was tuned on a Wannier function of the topmost isolated valence bands (10 per formula unit). Of the functions nearest to S, which make up 69% of the levels near the valence top, it had the highest mean level in a first trial. Its centre is at S, and its spread is 2.21 Å².", "In exact theory, taking an electron out of the highest filled level costs just that level's depth. A solid's bands are too spread out to show whether a hybrid obeys this, so it is asked of the function. In a cell of 40 atoms, with 0.32 eV added for the hole's periodic images, taking the electron out cost 0.02 eV more than the depth at a share of 26%, and 0.06 eV less than the depth at a share of 30%. A straight line through those gives the tuned share, 27.0%. An error of a tenth in the images' term would move that by 1.5 points.", "Band gap in the tuned hybrid, with spin–orbit coupling: 1.77 eV, direct, at Γ. Without the coupling the band gap is 1.78 eV."]}, "run_times": {"this_calculation": ["Our DFT code, r²SCAN DFPT permittivity and Born charges with their ground state (8 atoms, 147 k-points, 147-point k-mesh for the density and further k-points of its own for the field's response): 27 s on 16 vCPUs (AMD EPYC).", "pydefect, image-charge correction: 3 s on 4 vCPUs (AMD EPYC).", "Our DFT code, PBE-based global hybrid single point (8 atoms, 75 k-points): 41 s on 16 vCPUs (Intel Xeon).", "Our DFT code, PBE-based global hybrid single point with band energies (8 atoms, 75 k-points, bands at 2 k-points): 92 s on 16 vCPUs (AMD EPYC).", "Our DFT code, range-separated hybrid single point (8 atoms, 75 k-points): 17 s on 16 vCPUs (AMD EPYC).", "Our DFT code, r²SCAN+SOC single point with band energies (8 atoms, 75 k-points, with a search for the band edges over many further k-points): 19 s on 16 vCPUs (Intel Xeon).", "Our DFT code, PBE-based global hybrid+SOC single point (8 atoms, 75 k-points): 2.1 min on 16 vCPUs (AMD EPYC)."]}}